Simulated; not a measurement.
{"series": "Permittivity and gap: rutile TiO₂ with n times 1 W for Ti and 2 N for O, in the lowest arrangement found, stress-free", "what_changes": "the share", "about": "These values are gathered from the members' own records, and the series may have further members that aren't given here. A pair of members is compared in the methods that have both. The methods disagree on it if two put it in opposite orders, each by more than any stated margin, and it's otherwise too close to tell if one is within that margin. Signs are counted likewise. A percentage is null where the mean size is within the margin. Agreement between methods doesn't show that they're right.", "quantities": [{"quantity": "1000 over the mean static permittivity", "methods_and_checks": [{"for": ["n = 0"], "about": "DFT in VASP at 0 K, in small ordered cells, from structures that the learned potential PET-MAD proposed. Each functional has its own relaxations. A ferroelectric cell's permittivity is that of one frozen domain. So a dopant or strain that makes it more polar can lower it here, and yet raise it at room temperature, by bringing the Curie point nearer. No such permittivity has a check against measurements. Of the checks against measurements that bear on such cells, r²SCAN+rVV10 passed 1 and missed 2, as the members' records say. Undoped rutile TiO₂ is much too soft here. Its permittivity in r²SCAN+rVV10 is about 270 along a and 440 along c, against a measured 90 and 167 at room temperature, and 115 and 251 at 4 K (Samara and Peercy). So it probably turns polar too readily with strain or dopants. In PBEsol even the stress-free crystal distorts, by its vibration at (½, ½, ¼), which the real one doesn't."}, {"for": ["n = 1 in 16 formula units, Ti₁₅WO₃₀N₂", "n = 1 in 8 formula units, Ti₇WO₁₄N₂"], "about": "DFT in VASP at 0 K, in small ordered cells, from structures that the learned potential PET-MAD proposed. Each functional has its own relaxations. A ferroelectric cell's permittivity is that of one frozen domain. So a dopant or strain that makes it more polar can lower it here, and yet raise it at room temperature, by bringing the Curie point nearer. No such permittivity has a check against measurements. Of the checks against measurements that bear on such cells, r²SCAN+rVV10 passed 1 and missed 3, as the members' records say. It missed the check of changes with doping and alloying. A doped cell is one arrangement in one shape of cell, either of which can decide the sign of a change. Undoped rutile TiO₂ is much too soft here. Its permittivity in r²SCAN+rVV10 is about 270 along a and 440 along c, against a measured 90 and 167 at room temperature, and 115 and 251 at 4 K (Samara and Peercy). So it probably turns polar too readily with strain or dopants. In PBEsol even the stress-free crystal distorts, by its vibration at (½, ½, ¼), which the real one doesn't."}], "members": [{"member": "n = 0", "note": "Its own record lists a doubt.", "PBEsol": 2.1, "LDA": 4.1}, {"member": "n = 1 in 16 formula units, Ti₁₅WO₃₀N₂", "note": "By formal charges, its ions' shifts give a polarisation in µC/cm² of 13.4 in r²SCAN+rVV10, 19.4 in PBEsol and 11.4 in the LDA. Its own record lists a doubt.", "PBEsol": 3.4, "LDA": 3.9}, {"member": "n = 1 in 8 formula units, Ti₇WO₁₄N₂", "note": "By formal charges, its ions' shifts give a polarisation in µC/cm² of 19.3 in r²SCAN+rVV10, 21.6 in PBEsol and 17.5 in the LDA. Its own record lists a doubt.", "PBEsol": 4.6, "LDA": 4.6}]}, {"quantity": "the permittivity between fields of ±1 MV/cm along the most polarisable axis", "methods_and_checks": [{"for": ["n = 0"], "about": "DFT in VASP at 0 K, in small ordered cells, from structures that the learned potential PET-MAD proposed. Each functional has its own relaxations. Of the checks against measurements that bear on such cells, r²SCAN+rVV10 passed none and missed 1, as the members' records say."}, {"for": ["n = 1 in 16 formula units, Ti₁₅WO₃₀N₂", "n = 1 in 8 formula units, Ti₇WO₁₄N₂"], "about": "DFT in VASP at 0 K, in small ordered cells, from structures that the learned potential PET-MAD proposed. Each functional has its own relaxations. Of the checks against measurements that bear on such cells, r²SCAN+rVV10 passed none and missed 1, as the members' records say. A doped cell is one arrangement in one shape of cell, either of which can decide the sign of a change."}], "members": [{"member": "n = 0", "note": "Its own record lists a doubt.", "PBEsol": 415.0, "LDA": 272.0}, {"member": "n = 1 in 16 formula units, Ti₁₅WO₃₀N₂", "note": "Its own record lists a doubt.", "PBEsol": 232.0, "LDA": 177.0}, {"member": "n = 1 in 8 formula units, Ti₇WO₁₄N₂", "note": "Its own record lists a doubt.", "PBEsol": 229.0, "LDA": 187.0}], "agreement": {"margin": 8.2, "all methods": {"on_each_member's_sign": {"agree": 3, "disagree": 0}, "on_each_pair's_order": {"agree": 2, "disagree": 1}}}}, {"quantity": "the gap, in eV", "methods_and_checks": [{"for": ["n = 0"], "about": "DFT in VASP at 0 K, in small ordered cells, from structures that the learned potential PET-MAD proposed. Each functional has its own relaxations, but for the hybrids and any G₀W₀, which are on the r²SCAN+rVV10 structures. Of the checks against measurements that bear on such cells, HSE06 passed 1 and missed none, as the members' records say."}, {"for": ["n = 1 in 16 formula units, Ti₁₅WO₃₀N₂", "n = 1 in 8 formula units, Ti₇WO₁₄N₂"], "about": "DFT in VASP at 0 K, in small ordered cells, from structures that the learned potential PET-MAD proposed. Each functional has its own relaxations, but for the hybrids and any G₀W₀, which are on the r²SCAN+rVV10 structures. Of the checks against measurements that bear on such cells, HSE06 passed 1 and missed none, as the members' records say. A doped cell is one arrangement in one shape of cell, either of which can decide the sign of a change."}], "members": [{"member": "n = 0", "note": "Its own record lists a doubt.", "PBEsol": 1.87, "LDA": 1.84, "HSE06": 3.4, "dielectric-dependent hybrid": 3.0, "G₀W₀": 3.56}, {"member": "n = 1 in 16 formula units, Ti₁₅WO₃₀N₂", "note": "Its own record lists a doubt.", "PBEsol": 1.78, "LDA": 1.72, "HSE06": 3.17, "dielectric-dependent hybrid": 2.8}, {"member": "n = 1 in 8 formula units, Ti₇WO₁₄N₂", "note": "Its own record lists a doubt.", "PBEsol": 1.77, "LDA": 1.69, "HSE06": 3.12, "dielectric-dependent hybrid": 2.75}], "agreement": {"margin": 0.02, "all methods": {"on_each_member's_sign": {"agree": 3, "disagree": 0}, "on_each_pair's_order": {"agree": 2, "disagree": 0, "too_close_to_tell": 1}}}}]}